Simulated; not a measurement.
{"material": "amorphous SiO₂/largely crystalline HfO₂ with an oxide layer of 50% Dy and 50% Sn", "family": "dipole layers between amorphous silica and largely crystalline hafnia", "design": {"dopant": "Sn", "codopant": "Dy", "share": 50}, "added_cations_1e14_per_cm2": {"Dy": 3.63, "Sn": 3.63}, "method": "Learned potentials made this structure. NEP89 quenched the two films, and PET-MAD relaxed them, and then, with every mass set to 25 u, melted the middle of the stack at 5000 K, held it at 3200 K for 4.5 ps, cooled it to 1400 K in 9 ps and then to 100 K, and relaxed it. r²SCAN in our DFT code at 500 eV (PAW, Γ point, dipole correction) then relaxed it for up to 12 steps, towards 0.12 eV/Å. Atoms tagged 0 stayed where the potentials put them, and those tagged 2 moved as one body. The undoped stacks' and crystalline oxides' values were calculated beforehand in our DFT code, with the same PAW files. A threshold shift is the vacuum step of a blank, which is the same stack with a layer of HfO₂, less this stack's. The learned potential is poor for open 4f shells, so it melted Y in place of Dy, and only the DFT relaxation tells the two apart. There Dy is trivalent, with its 4f electrons held in the core, so their levels are left out of the gap.", "check_against_measurements": "This method missed its check: for six elements, differences between mean shifts were 0.32 V off, where 0.25 was allowed and predicting no change gives 0.44. That supports a large change's direction, and not its size. The other quantities are unchecked. Measured with Dy alone, in other stacks: about −0.25 V from a 1 nm cap, of which an unknown share reached the interface (Van Elshocht et al., Journal of Vacuum Science and Technology B 27, 209, 2009). No measured shift was compared for Sn.", "limits": "There is no silicon channel, gate metal or fixed charge, and the layer was put at the interface by hand. The potentials have no explicit long-range electrostatics. PET-MAD's energies favour large dipoles more than r²SCAN's do, so it probably exaggerates differences between layers. The slab's free faces can set its gap. The melt's height is fixed by an assumed volume for each oxide, which the added thickness mostly repeats.", "note": "This is one small glass. Its step scatters from glass to glass by 0.6 to 1.2 V, depending on the layer, so only the mean of many is a prediction. A state's shares are as our DFT code divides it among the atoms, and another division would give other shares.", "caution": "Some of these results are doubtful; see the notes after them.", "zero_of_the_shifts": "The blank only adds HfO₂ to HfO₂, which should shift nothing, yet its vacuum step lies 0.26 ± 0.05 V from that of the stack with no layer, for an unknown cause. So the zero of these shifts is unsure by about that much, and those from the blank were mostly more negative than the measured ones. This layer's mean shift is negative from the blank and positive from the stack with no layer, so the calculation doesn't show which way it moves a threshold.", "threshold_shift_of_all_cells_V": {"mean": -0.231, "standard_error": 0.069, "cells": 121, "mean_from_the_stack_with_no_layer": 0.03}, "r2SCAN": {"vacuum_step_hafnia_less_silica_eV": -1.775, "slab_gap_eV": 2.954, "highest_filled_state_shares": {"O": 0.95, "Si": 0.04, "Hf": 0.0, "Sn": 0.0, "Dy": 0.01}, "lowest_empty_state_shares": {"O": 0.58, "Si": 0.02, "Hf": 0.08, "Sn": 0.31, "Dy": 0.01}, "threshold_shift_V": 0.098, "largest_force_left_eV_per_angstrom": 0.365, "dopants": {"Dy": {"effective_coordination_number": 5.3, "oxygen_bond_angstrom": 2.239, "share_of_its_oxygens_on_Si": 0.62, "share_of_its_oxygens_on_Hf": 0.38}, "Sn": {"effective_coordination_number": 5.2, "oxygen_bond_angstrom": 2.048, "share_of_its_oxygens_on_Si": 0.1, "share_of_its_oxygens_on_Hf": 0.86}}, "Si_O_Si_bridges": 42, "oxygens_on_one_Si": 11, "O_O_bonds": 0}, "structure_from_the_learned_potentials": {"cell_angstrom": [10.5, 10.5, 29.0], "elements": "O O O O Si O O Si Si Si O O Si O O O O Si Si O O O O O Si Si O Si O O O O O Si Si Si O Si Si Si Si O O O O O O Si O O O O O O O O O O Si Si Si O O Si O O Si O O O Si O O O Hf O O Hf O O O Hf O O Hf O Hf Hf O O O O Hf Hf Hf O O O Hf Hf O O O O O O O Hf Hf Hf Hf O O Hf Hf O O O O Hf O O Hf Hf O Hf O Hf O O O Hf O O O O O O Hf O O O O O O Sn O Sn O O Sn O O O Dy O O Sn Dy O O O O O Dy Dy", "tags": "0100101111100111011011101001101010000000011100100110101000010000011011102121121212222122211211122112222222111111122211111211211212121212222212111111111111111111111111", "positions_angstrom": [[6.782, 2.084, 7.45], [8.408, 7.734, 11.053], [2.41, 1.189, 8.247], [6.141, 0.869, 5.21], [0.861, 5.757, 12.16], [6.708, 7.78, 6.479], [4.287, 7.587, 11.744], [9.274, 1.147, 11.794], [10.33, 4.285, 9.501], [5.282, 8.7, 11.11], [1.093, 3.266, 9.55], [4.824, 8.987, 5.331], [7.979, 6.825, 6.897], [7.632, 1.295, 11.907], [4.59, 5.634, 10.276], [10.376, 5.38, 10.903], [10.348, 5.186, 8.132], [2.65, 10.11, 10.692], [7.58, 7.468, 9.602], [9.706, 1.882, 7.853], [9.646, 0.079, 12.878], [6.411, 8.943, 12.287], [7.115, 5.961, 9.661], [5.014, 4.557, 7.647], [6.582, 2.061, 11.024], [10.426, 5.354, 6.517], [1.465, 5.712, 6.065], [9.748, 3.51, 13.513], [2.109, 9.322, 9.347], [2.702, 5.34, 8.342], [8.919, 3.623, 9.824], [10.083, 3.88, 5.96], [9.961, 2.573, 12.215], [9.359, 0.531, 8.687], [7.016, 2.098, 5.837], [4.957, 0.007, 5.938], [5.346, 5.989, 5.389], [6.513, 0.741, 8.307], [1.21, 9.049, 7.971], [5.143, 7.518, 5.998], [9.977, 2.309, 6.306], [6.213, 8.404, 9.767], [8.535, 8.088, 13.785], [0.431, 4.68, 13.386], [9.336, 6.486, 6.021], [7.905, 10.429, 8.326], [1.945, 9.586, 12.027], [2.366, 6.455, 7.216], [0.948, 1.643, 5.971], [6.185, 3.478, 11.479], [6.055, 1.266, 9.778], [7.331, 5.355, 7.086], [6.956, 6.32, 12.745], [8.602, 1.874, 5.497], [3.704, 3.33, 9.449], [1.222, 7.476, 7.761], [6.362, 3.542, 5.437], [3.753, 7.246, 6.862], [2.174, 0.802, 6.651], [3.94, 6.012, 11.732], [5.979, 4.816, 6.367], [10.334, 9.829, 8.246], [5.356, 10.391, 7.536], [4.13, 4.898, 8.964], [1.809, 9.721, 6.623], [2.324, 5.773, 11.567], [2.433, 2.324, 9.458], [3.577, 0.885, 5.831], [9.579, 0.793, 10.258], [4.36, 5.197, 13.017], [7.564, 7.799, 12.508], [8.545, 7.534, 8.216], [7.734, 5.474, 21.963], [6.608, 6.175, 15.71], [2.482, 6.593, 22.26], [1.25, 0.129, 15.473], [7.884, 6.476, 18.063], [9.484, 1.341, 22.261], [5.948, 1.895, 20.199], [7.732, 8.0, 21.771], [0.513, 3.62, 17.589], [4.232, 4.009, 23.36], [4.224, 2.752, 21.777], [5.982, 7.965, 23.723], [2.482, 1.344, 22.261], [6.268, 4.234, 19.245], [5.984, 6.591, 22.255], [4.231, 9.258, 23.358], [2.485, 5.159, 23.79], [2.224, 5.77, 15.895], [5.262, 7.661, 17.739], [0.729, 7.999, 21.774], [5.972, 9.811, 17.621], [9.468, 5.093, 18.154], [4.467, 3.487, 19.839], [5.985, 5.157, 23.783], [0.73, 2.75, 21.779], [2.538, 7.018, 20.155], [0.928, 1.98, 16.154], [5.983, 1.342, 22.26], [9.483, 2.714, 23.731], [2.48, 7.966, 23.729], [5.982, 10.406, 23.786], [2.483, 10.408, 23.787], [4.232, 0.227, 21.968], [7.732, 2.749, 21.776], [9.5, 0.839, 16.686], [7.86, 7.876, 19.619], [7.704, 2.639, 19.509], [2.405, 4.658, 17.585], [2.991, 0.354, 18.577], [4.19, 0.28, 16.827], [2.7, 2.934, 16.215], [0.732, 9.255, 23.358], [7.733, 9.254, 23.356], [9.483, 10.404, 23.788], [0.814, 6.127, 18.198], [9.638, 8.731, 18.62], [3.992, 2.299, 18.365], [0.657, 2.603, 19.614], [4.069, 5.432, 18.629], [7.733, 0.225, 21.969], [5.934, 5.656, 17.657], [0.087, 9.773, 17.166], [9.482, 7.963, 23.726], [0.729, 7.668, 19.521], [2.324, 1.329, 20.203], [7.734, 4.008, 23.356], [6.557, 1.345, 17.455], [9.482, 5.157, 23.785], [8.236, 4.033, 13.572], [0.733, 4.006, 23.363], [9.399, 1.504, 20.059], [5.982, 2.717, 23.728], [6.067, 6.864, 20.14], [0.733, 0.223, 21.968], [0.735, 5.472, 21.969], [2.481, 2.716, 23.733], [9.485, 6.591, 22.256], [4.224, 8.002, 21.774], [9.387, 5.81, 15.917], [4.232, 5.476, 21.968], [2.285, 3.899, 19.554], [9.479, 3.981, 19.767], [5.052, 4.291, 16.46], [4.308, 7.632, 19.554], [10.412, 8.269, 15.718], [8.116, 7.456, 15.66], [7.366, 9.107, 16.381], [2.463, 1.255, 10.68], [0.596, 6.389, 15.132], [5.984, 2.405, 14.885], [4.362, 9.601, 19.239], [1.111, 1.126, 18.015], [7.968, 2.136, 15.938], [7.062, 9.579, 19.219], [1.714, 9.141, 18.38], [4.763, 2.246, 16.47], [6.015, 4.666, 14.184], [9.523, 6.705, 20.151], [0.693, 7.066, 13.193], [10.047, 2.766, 14.908], [8.172, 3.582, 17.559], [4.298, 9.929, 10.778], [7.902, 4.915, 11.237], [0.636, 9.4, 13.631]]}, "structure_after_r2SCAN": {"cell_angstrom": [10.5, 10.5, 29.0], "elements": "O O O O Si O O Si Si Si O O Si O O O O Si Si O O O O O Si Si O Si O O O O O Si Si Si O Si Si Si Si O O O O O O Si O O O O O O O O O O Si Si Si O O Si O O Si O O O Si O O O Hf O O Hf O O O Hf O O Hf O Hf Hf O O O O Hf Hf Hf O O O Hf Hf O O O O O O O Hf Hf Hf Hf O O Hf Hf O O O O Hf O O Hf Hf O Hf O Hf O O O Hf O O O O O O Hf O O O O O O Sn O Sn O O Sn O O O Dy O O Sn Dy O O O O O Dy Dy", "tags": "0100101111100111011011101001101010000000011100100110101000010000011011102121121212222122211211122112222222111111122211111211211212121212222212111111111111111111111111", "positions_angstrom": [[6.782, 2.084, 7.45], [8.456, 7.689, 10.982], [2.41, 1.189, 8.247], [6.141, 0.869, 5.21], [1.063, 5.658, 12.126], [6.708, 7.78, 6.479], [4.422, 7.621, 11.757], [9.327, 1.063, 11.778], [10.387, 4.264, 9.486], [5.357, 8.765, 11.113], [1.133, 3.246, 9.51], [4.824, 8.987, 5.331], [7.979, 6.825, 6.897], [7.72, 1.426, 11.892], [4.666, 5.699, 10.198], [10.485, 5.36, 10.885], [10.348, 5.186, 8.132], [2.669, 10.09, 10.667], [7.569, 7.486, 9.558], [9.706, 1.882, 7.853], [9.559, 0.016, 12.925], [6.531, 8.988, 12.265], [7.094, 5.988, 9.61], [5.014, 4.557, 7.647], [6.731, 2.213, 10.965], [10.426, 5.354, 6.517], [1.465, 5.712, 6.065], [10.078, 3.425, 13.247], [2.157, 9.318, 9.308], [2.702, 5.34, 8.342], [8.964, 3.612, 9.82], [10.083, 3.88, 5.96], [10.222, 2.387, 12.023], [9.359, 0.531, 8.687], [7.016, 2.098, 5.837], [4.957, 0.007, 5.938], [5.346, 5.989, 5.389], [6.513, 0.741, 8.307], [1.21, 9.049, 7.971], [5.143, 7.518, 5.998], [9.977, 2.309, 6.306], [6.259, 8.478, 9.754], [8.749, 7.954, 13.621], [0.889, 4.377, 13.126], [9.336, 6.486, 6.021], [7.905, 10.429, 8.326], [1.919, 9.509, 11.947], [2.366, 6.455, 7.216], [0.948, 1.643, 5.971], [6.338, 3.624, 11.462], [6.138, 1.351, 9.786], [7.331, 5.355, 7.086], [6.986, 6.34, 12.672], [8.602, 1.874, 5.497], [3.726, 3.338, 9.485], [1.222, 7.476, 7.761], [6.362, 3.542, 5.437], [3.753, 7.246, 6.862], [2.174, 0.802, 6.651], [4.024, 6.067, 11.647], [5.979, 4.816, 6.367], [10.334, 9.829, 8.246], [5.356, 10.391, 7.536], [4.13, 4.898, 8.964], [1.809, 9.721, 6.623], [2.428, 5.917, 11.367], [2.466, 2.31, 9.461], [3.577, 0.885, 5.831], [9.563, 0.656, 10.255], [4.393, 5.205, 12.909], [7.641, 7.798, 12.444], [8.545, 7.534, 8.216], [8.178, 5.071, 21.493], [7.007, 5.723, 15.418], [2.926, 6.19, 21.79], [1.343, -0.15, 15.193], [8.323, 6.24, 17.627], [9.928, 0.939, 21.791], [6.386, 1.484, 19.707], [8.176, 7.598, 21.301], [1.009, 3.414, 17.152], [4.676, 3.607, 22.89], [4.668, 2.35, 21.307], [6.427, 7.563, 23.253], [2.926, 0.942, 21.791], [6.698, 3.864, 18.925], [6.428, 6.189, 21.785], [4.676, 8.856, 22.888], [2.929, 4.756, 23.32], [2.804, 5.503, 15.631], [5.695, 7.304, 17.31], [1.173, 7.597, 21.304], [6.328, 9.463, 17.219], [9.896, 4.818, 17.775], [4.912, 3.072, 19.41], [6.43, 4.755, 23.313], [1.174, 2.348, 21.309], [2.911, 6.689, 19.67], [1.205, 1.764, 15.756], [6.428, 0.939, 21.79], [9.927, 2.312, 23.261], [2.924, 7.564, 23.259], [6.426, 10.003, 23.316], [2.928, 10.005, 23.317], [4.676, -0.176, 21.498], [8.176, 2.347, 21.306], [9.742, 0.796, 16.492], [8.27, 7.618, 19.203], [8.164, 2.277, 19.078], [3.158, 4.132, 17.042], [3.335, -0.005, 18.081], [4.53, -0.11, 16.366], [3.084, 2.478, 15.634], [1.176, 8.852, 22.888], [8.177, 8.852, 22.886], [9.928, 10.002, 23.318], [1.028, 6.123, 17.521], [9.981, 8.61, 18.512], [4.324, 2.025, 17.837], [1.124, 2.331, 19.169], [4.544, 5.121, 18.296], [8.177, -0.178, 21.499], [6.397, 5.282, 17.342], [0.243, 9.672, 16.943], [9.926, 7.56, 23.256], [1.121, 7.42, 19.077], [2.808, 0.995, 19.742], [8.178, 3.605, 22.886], [6.863, 1.0, 16.896], [9.926, 4.754, 23.315], [8.592, 4.04, 13.28], [1.177, 3.604, 22.893], [9.842, 1.134, 19.607], [6.426, 2.315, 23.258], [6.504, 6.485, 19.665], [1.177, -0.179, 21.498], [1.179, 5.069, 21.5], [2.926, 2.314, 23.263], [9.929, 6.188, 21.786], [4.668, 7.599, 21.304], [9.818, 5.457, 15.575], [4.676, 5.073, 21.498], [2.751, 3.589, 19.098], [9.944, 3.608, 19.328], [5.216, 3.947, 16.188], [4.719, 7.238, 19.101], [10.597, 8.042, 15.629], [8.5, 7.049, 15.431], [7.833, 8.743, 16.166], [2.484, 1.233, 10.674], [1.096, 6.292, 15.335], [6.28, 2.249, 14.423], [4.655, 9.208, 18.766], [1.474, 0.893, 17.621], [8.27, 2.013, 15.486], [7.314, 9.256, 18.878], [1.986, 8.907, 17.933], [5.113, 1.825, 15.954], [6.143, 4.478, 13.805], [9.956, 6.304, 19.653], [0.889, 6.835, 13.288], [10.296, 2.598, 14.622], [8.471, 3.388, 17.176], [4.326, 9.954, 10.787], [8.115, 5.078, 11.161], [0.543, 9.14, 13.466]]}, "notes_on_the_results": {"known_limit": "Where our DFT code holds a lanthanide's 4f shell in the core, it uses pslibrary's PAW files with an added f projector. That projector was set by agreement with VASP, so a repeat in VASP isn't wholly independent. "}, "run_times": ["melt and quench of 2 cells with the learned potential PET-MAD, 64 runs (166 atoms): 2,540 to 7,335 s each on 4 vCPUs (AMD EPYC, Intel Xeon).", "r²SCAN relaxation in our DFT code, 127 runs (166 atoms): 110 to 2,167 s each on 16 vCPUs (AMD EPYC, Intel Xeon).", "HSE06 single point in our DFT code, 3 runs (166 atoms): 571 to 743 s each on 16 vCPUs (AMD EPYC)."]}